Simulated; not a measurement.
{"formula": "CoNi2Zn8", "space_group": "Immm", "property": "electric field gradients and quadrupole couplings", "method": {"name": "r²SCAN", "program": "our DFT code", "known_error": "In our tests on 74 crystals, none a known magnet or with a U, 83 quadrupole couplings lay typically 10% from the measured ones, but small ones can be far off, and in four salts with nearly degenerate d orbitals Fe's Mössbauer splittings were mostly 1.6 to 3 times too large."}, "notes": ["The gradients are for atoms at rest. Vzz is the tensor's principal value of largest size. A coupling is the size of eQVzz/h, for the isotope's tabulated quadrupole moment Q (Stone, IAEA, INDC(NDS)-0833, 2021). A site's number counts its element's sites in the structure's order.", "The gradient at Ni is less sure than the known error says. In our repeats of gradients over 0.3 × 10²¹ V/m² that passed our other checks, our DFT code's and VASP's sizes differed by over a quarter at 17 of 48 sites of Ni and 12 of 44 of Ir, against 4% of all others.", "The remaining notes are on the crystal's structure and ground state.", "r²SCAN puts the magnetic metals Cr, Fe and Co too low in energy beside many of their compounds, so one that has been made can seem unstable, most of all where that element is among its competing phases.", "r²SCAN can give a metal moments that are too large, or that the real one lacks, and can choose the wrong order."], "caution": "Some of these results are doubtful; see the notes after them.", "values": {"sites": {"Co": {"Vzz_1e21_V_per_m2": -7.64, "asymmetry": 0.14, "Vzz_axis": "along b", "isotope": "59Co", "quadrupole_coupling_size_MHz": 77.6, "highest_NQR_line_MHz": 16.6}, "Ni": {"Vzz_1e21_V_per_m2": 1.09, "asymmetry": 0.08, "isotope": "61Ni", "quadrupole_coupling_size_MHz": 4.29, "highest_NQR_line_MHz": 2.15}, "Zn1": {"Vzz_1e21_V_per_m2": -2.01, "asymmetry": 0.92, "isotope": "67Zn", "quadrupole_coupling_size_MHz": 5.93, "highest_NQR_line_MHz": 1.59}, "Zn2": {"Vzz_1e21_V_per_m2": 4.73, "asymmetry": 0.38, "isotope": "67Zn", "quadrupole_coupling_size_MHz": 13.9, "highest_NQR_line_MHz": 4.07}, "Zn3": {"Vzz_1e21_V_per_m2": 3.36, "asymmetry": 0.9, "isotope": "67Zn", "quadrupole_coupling_size_MHz": 9.93, "highest_NQR_line_MHz": 2.67}}}, "structure": {"cell": {"a": 3.953, "b": 6.491, "c": 11.065}, "sites": [["Co", "2a", 0, 0, 0], ["Ni", "4i", 0, 0, 0.2936], ["Zn", "4h", 0, 0.1915, 0.5], ["Zn", "4j", 0.5, 0, 0.1494], ["Zn", "8l", 0, 0.292, 0.1483]], "relaxed_in": "r²SCAN", "starting_structure": "a calculated one from the Alexandria database"}, "ground_state": {"method": "r²SCAN", "program": "our DFT code", "energy_above_hull_meV_per_atom": 58, "magnetic_order": "antiferromagnetic"}, "repeats": [{"of": "a calculation of field gradients", "report": ["Electric field gradients at Co, by VASP in r²SCAN, for the crystal at rest. Vzz is the tensor's principal value of largest size, in 10²¹ V/m², and η its asymmetry. C_Q is the size of eQVzz/h, for ⁵⁹Co, which has spin 7/2 and Q = +420 mb. Every atom is held where it was in our DFT code's calculation of the field gradients.", "Co: Vzz = −7.45 along b and η = 0.15, so ⁵⁹Co has C_Q = 75.6 MHz and its highest NQR line at 16.2 MHz.", "Vzz at other sites: Ni +1.19, Zn1 −1.93 (with η = 0.90, so of unsure sign), Zn2 +4.40, Zn3 +3.10 to +3.23 (with η = 0.88, so of unsure sign).", "In our tests in r²SCAN, gradients of over 10²¹ V/m² differed between the two codes by 2.5% in the median, and by 14% or more at one site in ten.", "The number of sites follows from the structure, which the repeat holds, so it isn't checked."]}], "notes_on_the_results": {"notes": ["By Löwdin's projections, Co's d orbitals hold 8.08 electrons, and dxy + dx²−y² − (dxz + dyz)/2 − dz² is −0.26, with z along the axis of Vzz. These counts move charge from anions to cations, so they compare only between sites with like neighbours, and to about 0.03 electron. A positive imbalance makes Vzz more positive, but uneven p orbitals, which aren't counted, often outweigh it.", "At Ni, Zn1, Zn2 and Zn3, a coarser mesh of k-points may change the gradient by up to a quarter, or by 0.04 × 10²¹ V/m² where it is small.", "The gradients are those of the magnetic state, whose order, uneven filling of the orbitals or slight distortion can give a site a gradient or an asymmetry that the structure's symmetry forbids. Where it makes a site's atoms differ, the largest is given. Vzz runs from +3.23 to +3.36 at Zn3. An NQR line leaves out the hyperfine field of that order, which would split it.", "Where the asymmetry is near 1, Vzz's sign and axis say little."]}, "run_times": {"this_property": ["Our DFT code, r²SCAN single point with electric field gradients (22 atoms, 735 k-points, spin-polarised): 2.1 min on 16 vCPUs (AMD EPYC).", "Our DFT code, r²SCAN single point with electric field gradients (22 atoms, 432 k-points, spin-polarised): 5.0 min on 32 vCPUs (AMD EPYC).", "Our DFT code, r²SCAN single point with electric field gradients, with its SCF unconverged, 2 runs (22 atoms, 432 k-points, spin-polarised): 4.1 to 8.0 min each on 16 vCPUs (AMD EPYC).", "Our DFT code, r²SCAN single point (22 atoms, 384 k-points, spin-polarised): 1.7 min on 16 vCPUs (AMD EPYC).", "Together these used 6.9 vCPU-hours."]}}